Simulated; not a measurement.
{"formula": "Rb2VTe3", "space_group": "P-1", "property": "altermagnetism and spin splitting", "method": {"name": "r²SCAN+rVV10", "program": "dft", "known_error": "Its classing of a given order agreed with a second analysis for all 137 antiferromagnets in our tests, so it is as sure as the calculated order and structure."}, "notes": ["The values leave out spin–orbit coupling.", "The remaining notes are on the crystal's structure and ground state.", "Without a U, the gap in r²SCAN+rVV10 of a compound with moments on an open d shell can be several times too narrow.", "r²SCAN+rVV10 can choose the wrong magnetic order, or give one to a crystal that really has none."], "values": {"is_altermagnet": false, "largest_spin_moment_within_a_sphere_μB": 0.89}, "structure": {"cell": {"a": 7.53, "b": 7.856, "c": 9.391, "alpha": 72.86, "beta": 70.05, "gamma": 68.83}, "sites": [["Rb", "2i", 0.0886, 0.1843, 0.1403], ["Rb", "2i", 0.368, 0.5352, 0.3135], ["V", "2i", 0.3724, 0.0499, 0.6728], ["Te", "2i", 0.146, 0.3626, 0.721], ["Te", "2i", 0.2789, 0.9257, 0.4891], ["Te", "2i", 0.3893, 0.8174, 0.9179]], "relaxed_in": "r²SCAN+rVV10", "starting_structure": "a calculated one from the Open Quantum Materials Database"}, "ground_state": {"method": "r²SCAN+rVV10", "program": "dft", "energy_above_hull_meV_per_atom": 27, "magnetic_order": "antiferromagnetic"}, "notes_on_the_results": {"notes": ["In the calculated order, spins are opposed in all of the V–V pairs at 3.32 Å. The real crystal's pattern can be another.", "It isn't an altermagnet, since an inversion takes one spin's atoms to the other's, which makes the two spins' bands the same at every k-point. None of the orders that were searched is one.", "The remaining notes are on the crystal's structure and ground state.", "The crystal's relaxation began in space group C2/m with 12 atoms in the primitive cell, and didn't keep that symmetry."]}}